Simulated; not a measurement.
{"title": "an adsorbed AlF₂ taking F from the terrace, and leaving as AlF₃, on RuAl(110) with 4 F on the cell's terrace", "sort": "a metal adatom's uptake of a ligand, and its desorption", "process": "chemical etching, by neutral molecules or atoms in a vacuum, with no ions, light or solvent", "equation": "*AlF₂ + *F → AlF₃(g)", "notation": "A star marks an atom or group that is bound to the metal, and (g) one molecule in the gas. The adatom is written with every ligand that touches it, whether or not that also touches the terrace.", "surface": "RuAl(110), with one Al adatom as *AlF₂, and 4 further F on the terrace in each cell (4.0 per nm²). A learned potential relaxed 240 arrangements, and DFT 3 of the lowest that have just those ligands on the adatom, a further F near it and a whole terrace. The lowest that kept those ligands and the terrace in DFT is used, and another form may be lower.", "series": [{"series": "A metal's adatom takes a ligand from the terrace and desorbs (the element that it takes: F; the atoms of that element that it already has: 2; its other ligands, which are O atoms: 0; the atoms of that element on the cell's terrace: 4)", "what_changes": "the metal and its face", "here": "Al on RuAl(110)"}, {"series": "A metal's adatom takes a ligand from the terrace and desorbs (the metal and its face: Al on RuAl(110); the atoms of that element that it already has: 2; its other ligands, which are O atoms: 0; the atoms of that element on the cell's terrace: 4)", "what_changes": "the element that it takes", "here": "F"}, {"series": "A metal's adatom takes a ligand from the terrace and desorbs (the metal and its face: Al on RuAl(110); the element that it takes: F; its other ligands, which are O atoms: 0; the atoms of that element on the cell's terrace: 4)", "what_changes": "the atoms of that element that it already has", "here": 2}, {"series": "A metal's adatom takes a ligand from the terrace and desorbs (the metal and its face: Al on RuAl(110); the element that it takes: F; the atoms of that element that it already has: 2; its other ligands, which are O atoms: 0)", "what_changes": "the atoms of that element on the cell's terrace", "here": 4}], "method": {"slab": "The slab was cut from the bulk crystal, with 4 atomic layers. The lowest 2 are held at the bulk's places. For this record DFT relaxed all but the 32 held atoms of the slab's 71 (Al₃₃Ru₃₂F₆), in a periodic cell of 11.91 by 10.31 Å at 125° (1.00 nm²) that is 22.5 Å high.", "dft": "Plane-wave PAW DFT, with a cutoff of 570 eV (around which the plane waves fade out), a 3×3 mesh of k-points centred on Γ, Gaussian smearing of 0.2 eV and a dipole correction. Each gas is one molecule in a box, at the same cutoff. Structures were converged on r²SCAN+rVV10's own forces, to 0.03 eV/Å unless a doubt says otherwise, by our optimiser, in which a learned potential only chooses the next point. Each energy is then a single point with a search for lower electronic states, magnetic ones included. The values in rev-vdW-DF2 and RPBE are such single points on r²SCAN+rVV10's structures, and not those methods' own minima or saddles. RPBE has no dispersion term, so can put a state that dispersion binds, as it does a large adsorbed molecule, far too high.", "search": "Paths were searched with the potential PET-MAD (PET-MAD-S 1.6, learned from r²SCAN without spin), with D3(BJ) added. From 2 choices of reacting atoms it relaxed 379 poses with the bonds half made, tried to climb from 6 of them to saddles, and drove the bonds from 40 other starts, and found 44 paths, repeats included. The choices were of these sorts: with F pulled along the terrace; with F pulled off the terrace. 3 of the lowest paths were then tried in DFT. The record gives the lowest, preferring those without side reactions. Each saddle has a negative curvature in DFT, and was followed down on both sides. A lower path, or another reaction altogether, may exist. Beside those counts, a second search from 44 new starts, with another learned potential, offered DFT one further path. The path that is given came from it. A further search with the first potential set a terrace's F down all around the group, and pulled it in from 8 places where it came to rest. That gave no path, or none that looked clearly better, for DFT to follow. Lastly, a learned potential tried 267 hops, turns and uptakes, in search of a lower route, with any minima that the terrace's symmetry or an exchange of like atoms relates taken as one. DFT sized 1 route, by a few steps of relaxation at new minima, and across the proposed modes of new saddles.", "zero_point_terms": "They are harmonic, from the vibrations of 9 atoms at and around the reacting bonds, with all the others held.", "warnings": "The optimiser's points go through the program's interface for dynamics, which can warn of a trajectory's energy whenever the search jumps to an unrelated structure. A real change of electronic state at a given structure shows against its single point, and is then listed as a doubt."}, "known_errors": ["This sort of step hasn't been checked against measurements. In a related check of 14 measured bonds of H, O, Cl and I atoms to metals, r²SCAN+rVV10 overbound by a mean 12% (28% in the four with a halogen), where RPBE erred by 5%.", "In 25 such steps whose site and path were searched again, from other seeds and harder, the barrier moved by a mean 0.09 eV (16%). It fell by 0.1 to 0.2 eV in four, and rose by 0.1 to 0.5 eV in six. ", "Energies are electronic ones, extrapolated to no smearing, with no zero-point, thermal or entropy terms and no spin–orbit coupling. They hold for this slab and coverage, and the slab's size wasn't varied for this case.", "The adatom stands for one that a step edge, an ion or earlier etching has supplied, and the cost of making it isn't included. Real metals often etch through a thicker reacted layer, or as dimers and trimers, which weren't calculated."], "doubts": ["Some of these results are doubtful; see the notes after them."], "reacting_bonds": {"mechanism_searched": "The adatom binds one more F, which may also stay bound to the terrace. The path ends at the adsorbed AlF₃, if that has a minimum, and the desorption is then given only as an energy.", "bonds_to_form": ["Al65–F68"], "bonds_free_to_break_or_stay": ["Ru49–F68", "Al63–F68", "Ru55–F68"]}, "outcome": "One saddle was found on the path. The step's largest rise is from the path's end to the products apart. At the path's end the new ligand is on 1 terrace atom.", "values": [{"quantity": "barrier", "definition": "The energy of the saddle less that of the surface before the step.", "eV": {"r²SCAN+rVV10": 0.48, "rev-vdW-DF2": 0.32, "RPBE": 0.31}, "agreement": "The slab's 2 methods with dispersion span 0.16 eV, or 33% of r²SCAN+rVV10's value.", "zero_point_term_to_add_eV": {"r²SCAN+rVV10": -0.02}}, {"quantity": "reverse barrier", "definition": "The energy of the saddle less that of the path's end.", "eV": {"r²SCAN+rVV10": 0.57, "rev-vdW-DF2": 0.6, "RPBE": 0.67}, "agreement": "The slab's 2 methods with dispersion span 0.03 eV, or 5% of r²SCAN+rVV10's value.", "zero_point_term_to_add_eV": {"r²SCAN+rVV10": -0.02}}, {"quantity": "largest rise", "definition": "Each method's own largest rise from one state to a later one, between the reactants and the products, among the states that it calculated. In r²SCAN+rVV10 it's from the path's end to the products apart.", "eV": {"r²SCAN+rVV10": 1.79, "rev-vdW-DF2": 1.58, "RPBE": 0.72}, "agreement": "The slab's 2 methods with dispersion span 0.21 eV, or 12% of r²SCAN+rVV10's value.", "zero_point_term_to_add_eV": {"r²SCAN+rVV10": -0.01}}, {"quantity": "reaction energy", "definition": "The energy of the products apart less that of the surface before the step. It's negative where the step releases energy. The surface after is the lowest of 6 relaxed forms.", "eV": {"r²SCAN+rVV10": 1.7, "rev-vdW-DF2": 1.3, "RPBE": 0.36}, "agreement": "The slab's 2 methods with dispersion agree on the sign, and span 0.40 eV, or 24% of r²SCAN+rVV10's value. RPBE, without dispersion, has the same sign as r²SCAN+rVV10.", "zero_point_term_to_add_eV": {"r²SCAN+rVV10": -0.02}}, {"quantity": "reaction energy before anything leaves", "definition": "The energy of the path's end less that of the surface before the step. The path's end may not be the adsorbed product's lowest form.", "eV": {"r²SCAN+rVV10": -0.09, "rev-vdW-DF2": -0.28, "RPBE": -0.36}, "agreement": "The slab's 2 methods with dispersion agree on the sign, and span 0.19 eV. RPBE, without dispersion, has the same sign as r²SCAN+rVV10.", "zero_point_term_to_add_eV": {"r²SCAN+rVV10": 0.0}}, {"quantity": "desorption energy of what leaves", "definition": "The energy of the products apart less that of the path's end. It includes the surface's relaxation afterwards, and no barrier to it was searched for. The path's end may not be the adsorbed product's lowest form.", "eV": {"r²SCAN+rVV10": 1.79, "rev-vdW-DF2": 1.58, "RPBE": 0.72}, "agreement": "The slab's 2 methods with dispersion agree on the sign, and span 0.21 eV, or 12% of r²SCAN+rVV10's value. RPBE, without dispersion, has the same sign as r²SCAN+rVV10.", "zero_point_term_to_add_eV": {"r²SCAN+rVV10": -0.01}}, {"quantity": "reaction energy to the lowest adsorbed product found", "definition": "The energy of the lowest adsorbed product found, less that of the surface before the step. It came from a later check, which compared the minima that DFT had already met with any new ones that a learned potential proposed and DFT relaxed. No path to it is given. In it the adatom is on 3 terrace atoms, and has F at 1.64 Å (clear of the terrace), F at 1.80 Å (on 1 terrace atom) and F at 1.81 Å (on 1 terrace atom).", "eV": {"r²SCAN+rVV10": -0.49, "rev-vdW-DF2": -0.52, "RPBE": -0.76}, "agreement": "The slab's 2 methods with dispersion agree on the sign, and span 0.03 eV, or 6% of r²SCAN+rVV10's value. RPBE, without dispersion, has the same sign as r²SCAN+rVV10."}, {"quantity": "desorption energy from the lowest adsorbed product found", "definition": "The energy of the products apart less that of this adsorbed product. No barrier to it was searched for.", "eV": {"r²SCAN+rVV10": 2.19, "rev-vdW-DF2": 1.82, "RPBE": 1.12}, "agreement": "The slab's 2 methods with dispersion agree on the sign, and span 0.37 eV, or 17% of r²SCAN+rVV10's value. RPBE, without dispersion, has the same sign as r²SCAN+rVV10."}], "rate_constants": {"about": "log₁₀ of rates in s⁻¹ over one saddle at one site, by harmonic transition-state theory. Each takes its method's energies, and r²SCAN+rVV10's quantum vibrations of the atoms that the zero-point terms cover, with those under 50 cm⁻¹ raised to that. The spread is that of the methods with dispersion. It isn't the whole error, since tunnelling, other paths, anharmonic motion and the other atoms' entropy are left out. None is given where a barrier is too low for the theory, or from a molecule that the method binds by under 3kT. They haven't been checked against measurements, and aren't rates of growth or etching.", "tables": [{"of": "From the surface before the step over the saddle. The products lie above this saddle, so the whole step can be far slower.", "rates": [{"celsius": 25, "log10_per_second": {"r²SCAN+rVV10": 5.0, "rev-vdW-DF2": 7.6, "RPBE": 7.8}, "spread_in_decades": 2.6}, {"celsius": 250, "log10_per_second": {"r²SCAN+rVV10": 8.4, "rev-vdW-DF2": 9.9, "RPBE": 10.1}, "spread_in_decades": 1.5}, {"celsius": 600, "log10_per_second": {"r²SCAN+rVV10": 10.3, "rev-vdW-DF2": 11.2, "RPBE": 11.2}, "spread_in_decades": 0.9}]}, {"of": "Backwards from the path's end over the saddle.", "rates": [{"celsius": 25, "log10_per_second": {"r²SCAN+rVV10": 3.2, "rev-vdW-DF2": 2.6, "RPBE": 1.4}, "spread_in_decades": 0.6}, {"celsius": 250, "log10_per_second": {"r²SCAN+rVV10": 7.3, "rev-vdW-DF2": 6.9, "RPBE": 6.2}, "spread_in_decades": 0.4}, {"celsius": 600, "log10_per_second": {"r²SCAN+rVV10": 9.4, "rev-vdW-DF2": 9.2, "RPBE": 8.8}, "spread_in_decades": 0.2}]}]}, "notes": ["In the surface after the step the other adsorbed F atoms are in the lowest arrangement that was relaxed for this record, so the energies to the gas include their rearranging.", "In rev-vdW-DF2 the atoms' moments differ much from r²SCAN+rVV10's in the surface before the step, the saddle, the path's end and the surface after the step.", "In RPBE the atoms' moments differ much from r²SCAN+rVV10's in the surface before the step, the saddle, the path's end and the surface after the step."], "states": {"about": "All of these are r²SCAN+rVV10's, unless a key names another method. An atom's number is its place in the cell, and a bonded neighbour is any atom within about 1.3 times the sum of the covalent radii, which at a saddle can be a mere contact. Energies count from the surface before the step, with any arriving gas far away. An imaginary wavenumber is from DFT's curvature along a direction that the optimiser's model gave, so its size is a lower limit. Atoms' moments are Hirshfeld's. Where a molecule has no bound empty level, its LUMO is a state of its box. A d band's centre is taken from 10 eV below the Fermi level to 5 eV above. The dipole is the whole cell's, and is positive where its positive end is on top.", "in_order": [{"state": "the surface before the step", "is": "a minimum", "energy_eV": 0.0, "lengths_Å": {"Al65–F68": 3.43, "Ru49–F68": 2.35, "Al63–F68": 1.77, "Ru55–F68": 2.32}, "bonded_neighbours_Å": {"Ru49": "F68 2.35, Al64 2.48, Al62 2.54, Al47 2.58, Al41 2.61, Al65 2.62, Al57 2.64, Al63 2.78, Ru55 2.88, Ru33 2.90, Ru36 3.04, Ru51 3.04", "Ru55": "F68 2.32, F70 2.39, Al47 2.53, Al61 2.54, Al45 2.56, Al60 2.58, Al62 2.62, Al63 2.76, Ru39 2.88, Ru49 2.88, Ru34 2.93, Ru53 3.00", "Al63": "F68 1.77, Ru36 2.51, Ru34 2.52, Ru52 2.53, Ru50 2.55, Ru55 2.76, Ru49 2.78, Al42 2.84, Al57 2.85, Al47 3.09, Al61 3.12", "Al65": "F66 1.64, F67 1.80, Ru51 2.45, Ru49 2.62, Al57 2.69, Al64 2.97", "F68": "Al63 1.77, Ru55 2.32, Ru49 2.35"}, "bader_charges_e": {"Ru49": -1.88, "Ru55": -1.25, "Al63": 2.13, "Al65": 2.23, "F68": -0.82}, "moments_muB": {"cell": -0.41, "Ru49": 0.07, "Ru55": -0.09, "Al63": 0.0, "Al65": 0.0, "F68": 0.0}, "work_function_eV": 5.71, "d_band_centres_from_the_fermi_level_eV": {"Ru49": -1.29, "Ru55": -1.27}, "cell's_moment_by_method_muB": {"r²SCAN+rVV10": 0.4, "rev-vdW-DF2": 0.0, "RPBE": 0.0}, "dipole_e_Å": -0.49}, {"state": "the path's start", "is": "a minimum", "energy_eV": 0.0, "lengths_Å": {"Al65–F68": 3.42, "Ru49–F68": 2.35, "Al63–F68": 1.77, "Ru55–F68": 2.32}}, {"state": "the saddle", "is": "a saddle", "energy_eV": 0.48, "lengths_Å": {"Al65–F68": 2.13, "Ru49–F68": 2.32, "Al63–F68": 1.9, "Ru55–F68": 3.11}, "angles_deg": {"Ru49–F68–Al65": 66, "Al63–F68–Al65": 130, "Ru55–F68–Al65": 122}, "imaginary_wavenumber_per_cm": 151, "bonded_neighbours_Å": {"Ru49": "F68 2.32, Al65 2.43, Al64 2.50, Al62 2.52, Al47 2.55, Al41 2.60, Al63 2.67, Al57 2.71, Ru33 2.87, Ru55 2.90, Ru36 2.98, Ru51 3.06", "Ru55": "Al45 2.50, Al47 2.52, Al61 2.57, Al60 2.61, Al62 2.62, Al63 2.69, Ru39 2.82, Ru34 2.87, Ru49 2.90, Ru53 2.95", "Al63": "F68 1.90, F71 2.04, Ru52 2.61, Ru50 2.62, Ru34 2.64, Ru36 2.66, Ru49 2.67, Ru55 2.69, Al57 2.93, Al61 3.03, Al42 3.08", "Al65": "F66 1.64, F67 1.76, F68 2.13, Ru49 2.43, Ru51 2.81, Al57 2.66", "F68": "Al63 1.90, Al65 2.13, Ru49 2.32"}, "bader_charges_e": {"Ru49": -2.13, "Ru55": -1.32, "Al63": 2.1, "Al65": 2.29, "F68": -0.87}, "moments_muB": {"cell": -0.85, "Ru49": 0.03, "Ru55": -0.13, "Al63": 0.0, "Al65": 0.0, "F68": 0.0}, "work_function_eV": 5.52, "dipole_e_Å": -0.38, "other_bonds_since_the_reactants": "Al63–F71 formed"}, {"state": "the path's end", "is": "a minimum", "energy_eV": -0.09, "lengths_Å": {"Al65–F68": 1.78, "Ru49–F68": 3.27, "Al63–F68": 1.91, "Ru55–F68": 3.59}, "bonded_neighbours_Å": {"Ru49": "Al65 2.46, Al47 2.52, Al41 2.57, Al64 2.57, Al57 2.58, Al62 2.60, Al63 2.64, Ru36 2.73, Ru33 2.89, Ru55 2.92, Ru51 3.08", "Ru55": "Al45 2.53, Al47 2.55, Al61 2.58, Al62 2.59, Al63 2.65, Al60 2.66, Ru34 2.85, Ru39 2.85, Ru53 2.91, Ru49 2.92", "Al63": "F68 1.91, F71 2.12, Ru52 2.61, Ru50 2.63, Ru49 2.64, Ru55 2.65, Ru34 2.73, Ru36 2.80, Al65 2.86, Al61 3.02, Al57 3.05", "Al65": "F66 1.64, F68 1.78, F67 1.80, Ru49 2.46, Al57 2.75, Al63 2.86", "F68": "Al65 1.78, Al63 1.91"}, "bader_charges_e": {"Ru49": -2.54, "Ru55": -1.37, "Al63": 2.04, "Al65": 2.44, "F68": -0.93}, "moments_muB": {"cell": -2.73, "Ru49": -0.21, "Ru55": -0.5, "Al63": -0.01, "Al65": 0.0, "F68": 0.0}, "work_function_eV": 5.64, "dipole_e_Å": -0.45, "other_bonds_since_the_reactants": "Al63–Al65 and Al63–F71 formed, and Ru51–Al65 and Al64–Al65 parted"}, {"state": "the surface after the step", "is": "a minimum", "bonded_neighbours_Å": {"Ru49": "Al63 2.50, Al41 2.54, Al62 2.54, Al64 2.60, Al57 2.60, Al47 2.62, Ru51 2.76, Ru33 2.93, Ru36 2.97", "Ru55": "F70 2.40, Al62 2.47, Al45 2.54, Al60 2.55, Al63 2.57, Al47 2.61, Al61 2.80, Ru53 2.79, Ru39 2.91, Ru34 2.98", "Al63": "F69 1.76, Ru49 2.50, Ru55 2.57, Ru36 2.60, Ru34 2.60, Ru52 2.72, Ru50 2.74, Al47 2.90, Al57 2.96, Al61 3.04"}, "bader_charges_e": {"Ru49": -1.85, "Ru55": -1.57, "Al63": 2.07}, "moments_muB": {"cell": -0.46, "Ru49": -0.32, "Ru55": -0.33, "Al63": 0.01}, "work_function_eV": 5.26, "cell's_moment_by_method_muB": {"r²SCAN+rVV10": 0.5, "rev-vdW-DF2": 0.0, "RPBE": 0.0}, "dipole_e_Å": -0.23}, {"state": "the leaving gas", "is": "a molecule of AlF₃", "lengths_Å": {"Al65–F68": 1.63}, "bonded_neighbours_Å": {"Al65": "F67 1.63, F68 1.63, F66 1.63", "F68": "Al65 1.63"}, "bader_charges_e": {"Al65": 2.6, "F68": -0.87}, "homo_lumo_gap_eV": {"r²SCAN+rVV10": 8.18}}]}, "structures": {"about": "Positions in Å of the reacting groups and the atoms that hold them, with the vacuum along +z. The minima and saddles are r²SCAN+rVV10's. The slab is periodic in its plane, so two bonded atoms may be printed a cell apart.", "the path's start": "Ru49 2.91 4.08 12.31; Ru51 5.96 4.19 12.23; Ru55 0.03 4.16 12.24; Al57 4.36 6.28 12.53; Al63 1.52 6.48 12.27; Al64 4.44 2.12 12.24; Al65 4.63 4.26 14.28; F66 4.60 3.60 15.79; F67 4.23 6.01 14.42; F68 1.45 5.35 13.64", "the saddle": "Ru49 2.89 4.11 12.26; Ru51 5.95 4.22 12.31; Ru55 -0.01 4.16 12.16; Al57 4.42 6.34 12.42; Al63 1.49 6.37 12.48; Al64 4.44 2.14 12.28; Al65 4.04 4.54 14.35; F66 4.04 3.88 15.85; F67 4.47 6.25 14.37; F68 2.14 5.44 14.01", "the path's end": "Ru49 2.91 4.25 12.15; Ru51 5.99 4.21 12.26; Ru55 -0.01 4.19 12.19; Al57 4.47 6.25 12.65; Al63 1.42 6.37 12.67; Al64 4.45 2.19 12.30; Al65 2.99 4.87 14.53; F66 2.95 4.02 15.93; F67 4.37 6.03 14.52; F68 1.82 6.21 14.53"}, "notes_on_the_results": {"doubts": ["In r²SCAN+rVV10 this slab is slightly lower with weak magnetic moments, which may be an artefact of the functional.", "The single point of the lowest adsorbed product has a force of 0.10 eV/Å, where the run that made its structure had 0.02."]}, "run_times": ["search for an adatom's site with the learned potential PET-MAD and D3(BJ), 2 runs (71 atoms): 364 to 547 s each on 16 vCPUs (AMD EPYC, Intel Xeon).", "r²SCAN+rVV10 relaxation, with the learned potential PET-MAD choosing the steps, 17 runs (67 to 71 atoms): 155 to 5,978 s each on 16 vCPUs (AMD EPYC, AMD EPYC 9755, Intel Xeon).", "r²SCAN+rVV10 single point, with a search for lower electronic states, 19 runs (67 to 71 atoms): 771 to 3,788 s each on 16 vCPUs (AMD EPYC, Intel Xeon, Intel Xeon 6975P-C).", "r²SCAN+rVV10 relaxations of a molecule in the DFT code, from several shapes and spins (4 atoms): 71 s on 8 vCPUs (AMD EPYC).", "starts for a second search with the learned potential PET-MAD and D3(BJ), 2 runs (71 atoms): 93 to 134 s each on 8 vCPUs (AMD EPYC, Intel Xeon).", "searches for saddles and their ends with a learned potential, and not DFT, 7 runs (71 atoms): 20 to 109 s each on one shared H100.", "single points on a second search's paths with the learned potential PET-MAD and D3(BJ), 2 runs (71 atoms): 27 to 48 s each on 4 vCPUs (AMD EPYC, Intel Xeon).", "search for the step's paths with the learned potential PET-MAD and D3(BJ), 2 runs (71 atoms): 340 to 820 s each on 16 vCPUs (AMD EPYC, Intel Xeon).", "r²SCAN+rVV10 search for saddles and their ends in the DFT code, with the learned potential PET-MAD choosing the steps (71 atoms): 5,266 s on 16 vCPUs (Intel Xeon).", "relaxations with the learned potential PET-MAD and D3(BJ) (67 atoms): 569 s on 8 vCPUs (Intel Xeon).", "r²SCAN+rVV10 relaxation of a molecule in the DFT code, with the learned potential PET-MAD choosing the steps, 2 runs (4 atoms): 28 to 70 s each on 8 vCPUs (AMD EPYC, Intel Xeon).", "r²SCAN+rVV10 single point of a molecule in the DFT code, with a search for lower electronic states, 2 runs (4 atoms): 24 to 73 s each on 8 vCPUs (AMD EPYC, Intel Xeon).", "rev-vdW-DF2 single point of a molecule in the DFT code, with a search for lower electronic states (4 atoms): 36 s on 8 vCPUs (Intel Xeon).", "RPBE single point of a molecule in the DFT code, with a search for lower electronic states (4 atoms): 15 s on 8 vCPUs (AMD EPYC 9755).", "rev-vdW-DF2 single point, with a search for lower electronic states, 2 runs (71 atoms): 200 to 517 s each on 16 vCPUs (AMD EPYC, AMD EPYC 9755).", "RPBE single point, with a search for lower electronic states, 2 runs (71 atoms): 461 to 4,356 s each on 16 vCPUs (AMD EPYC 9755).", "rev-vdW-DF2 single points on 3 structures in the DFT code, with a search for lower electronic states (71 atoms): 1,013 s on 16 vCPUs (Intel Xeon).", "RPBE single points on 3 structures in the DFT code, with a search for lower electronic states (71 atoms): 2,511 s on 16 vCPUs (Intel Xeon).", "r²SCAN+rVV10 force constants by finite differences in the DFT code, 4 runs (67 to 71 atoms): 2,397 to 5,342 s each on 16 vCPUs (AMD EPYC, AMD EPYC 9755).", "r²SCAN+rVV10 force constants by finite differences in the DFT code (4 atoms): 154 s on 8 vCPUs (AMD EPYC 9755).", "search for paths from an adatom's other sides with the learned potential PET-MAD and D3(BJ) (71 atoms): 821 s on 16 vCPUs (AMD EPYC).", "relaxations with a learned potential, and not DFT (71 atoms): 1 s on one shared H100.", "r²SCAN+rVV10 rough relaxation of a proposed saddle across its mode in the DFT code, with the learned potential PET-MAD choosing the steps, 3 runs (71 atoms): 1,006 to 1,545 s each on 16 vCPUs (AMD EPYC 9755).", "r²SCAN+rVV10 rough relaxation of a proposed minimum in the DFT code, with the learned potential PET-MAD choosing the steps, 2 runs (71 atoms): 1,288 to 1,348 s each on 16 vCPUs (AMD EPYC 9755)."]}